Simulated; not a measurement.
{"film": "amorphous Ga–Zn oxide (Ga:Zn = 5:1)", "defect": "one added H", "method": "Plane-wave PAW DFT in VASP 6.6.1, with the potentials In_d, Ga_d_GW, Zn, O and H, at 450 eV, in a periodic amorphous cell of about 72 metal atoms, made self-consistent at the one k-point (¼, ¼, ¼). Each run begins with a rough one in PBEsol, which in a charged cell gives a BRMIX warning, as it starts from neutral atoms. Every run is a single point at a structure that r²SCAN relaxed in our DFT code, in a cell that a learned potential had quenched. A defect's structure is a minimum from a search about one site. It needn't be the lowest there, nor its charge the stable one. The cell has one defect for about 100 O, and a uniform background cancels any charge. Its O are matched to the perfect film's by the least movement, which also names any vacant site, and a distance from the defect is from the nearest of that site and its H. r²SCAN and LAK are meta-GGAs, and HSE06 is a screened hybrid. A shift is a core electron's binding energy, as XPS sees it, less its element's mean in the perfect cell. An initial-state shift has no hole, and is that of the depth of r²SCAN's 1s level, for the metals too. A shift with the hole comes from the cost in total energy of taking an electron from one atom's O 1s, In 3d, Ga 2p or Zn 2p shell and out of the cell, while the valence electrons relax, without spin, and the atoms and the other core electrons are held. That cost less the 1s level's depth is set against its mean over eight O, or two atoms of that metal, drawn at random from the perfect cell, and the difference is added to the initial-state shift. A defect's cell is aligned with the perfect one on the levels of the half of the atoms that lie furthest from the defect. The atoms described are any hydroxyl's O, the nearest metal to any H on metal and, where electrons are trapped, the nearby metal or pair of metals whose spheres gain most s electrons in r²SCAN. Beside an H, those must also match the metals that hold the electrons in our DFT code. If that leaves no O or no metal, the most changed one is added, which is that within 4 Å whose 1s level the defect moves most, up or down. In, Ga and Zn count as bonded to O within 2.65, 2.35 and 2.5 Å, and to H within 2.45, 2.2 and 2.25, and H to O within 1.3.", "film's_making": "The film is modelled by 8 cubic, periodic and stoichiometric cells of 174 atoms, with no surface and no hydrogen of their own. A learned potential cooled each from a melt, at 10 K/ps from 1,900 to 700 K, at no pressure. r²SCAN relaxed the cells to zero pressure, though a cube keeps a shear stress of about 1 GPa, and aged them: it put a vacancy (neutral, and +2) or a proton at each O, or a hydride beside each metal atom, relaxed, undid that and relaxed again, and kept any form that was over 0.04 eV lower with no O–O or metal–metal bond. A wider search can still find lower ones. A sputtered or ALD film isn't made so, and its structure may differ.", "known_errors": "An initial-state shift can have the wrong sign beside a defect: in our first 450 or so defects, r²SCAN's hole added 0.4 to 1.0 eV at a hydroxyl, and took 0.3 to 1.0 eV from a metal with trapped electrons, 0.2 ± 0.1 from a hydride's metal and 0.1 ± 0.2 from an O beside a vacancy. Beside a charged defect that was alone, with no free carriers, the shifts would be roughly 0.2 eV higher for each positive charge and lower for each negative one, which can be 100% of them, and that isn't added. The few drawn atoms leave the zero of the shifts with a hole unsure by about 0.04 eV, or 8% of a shift of 0.5 eV. In five defects' cells, a cutoff of 600 eV or four k-points moved r²SCAN's shifts by at most 0.01 eV, or 2% of their mean size. Between gases, such shifts were within about 5% of those of PySCF with all electrons, though each metal had only two or three gases. No larger cell was tried, and no second code has repeated a film.", "lab_check": "Against hydroxyls' measured O 1s shifts in eight crystalline hydroxides and oxyhydroxides, r²SCAN's were 14% (0.16 eV) off on average, mostly too small, which passes our bar of 25%. LAK's and HSE06's were 12% off. In amorphous InGaZnO₄, ZnGa₂O₄ and ZnAl₂O₄, seven separations of O 1s from a metal's line, less the same in that metal's own oxide, were 92% (0.23 eV) off in r²SCAN, which misses that bar, though the sources themselves scatter by 0.1 to 0.3 eV. The shifts of metal–metal bonds in GaSe and InSe had the right sign and were 33% too small, but are too few for a test. No shift at a vacancy or a hydride was checked.", "series": "XPS shifts: added H atoms in amorphous Ga–Zn oxide (Ga:Zn = 5:1)", "cell": {"name": "cell 8, site 133", "atoms_with_no_defect": "Ga60 Zn12 O102", "side_Å": 12.8, "film's_density_g/cm³": 5.2}, "charge": "−1", "hydrogen_is": "a hydroxyl", "atoms_within_4_Å_of_the_defect_or_described_below,_by_their_numbers_in_this_cell,_xyz_in_Å": "H 174: 0.00 0.00 0.00; O 142: -0.33 0.29 0.91; O 119: 0.73 -0.12 -1.50; Ga 6: -1.11 2.03 0.63; Ga 37: 1.62 0.40 1.99; Zn 70: -2.26 -0.72 1.06; O 156: -1.69 1.76 -1.10; Ga 40: 2.40 0.50 -1.16; O 75: 2.58 1.17 0.58; Zn 66: -0.23 1.59 -2.47; O 133: 1.46 -1.48 2.14; Ga 56: 0.43 -1.31 -2.93; O 131: -0.43 -2.63 -1.89; O 158: 0.23 3.21 0.88; O 160: 1.37 2.47 -1.82; O 165: -2.50 -2.31 -0.13; O 116: -1.69 -2.21 2.40; Ga 50: -2.27 -2.11 -2.06; O 154: 1.03 1.62 3.24; O 155: 3.48 -1.12 -0.92; O 72: -2.46 2.48 1.79; Ga 25: 0.00 -1.92 3.43; O 167: -1.53 -1.02 -3.48; Ga 0: 1.30 3.70 -0.49; Ga 21: -3.85 1.21 1.21", "about_this_form": ["A wider search in r²SCAN has since found a lower form at this site and charge.", "Its H is bonded as at charge +1, and metals nearby trap the two further electrons. Except in Ga-rich films with no In, such forms nearly always lie over their site's form at +1 in HSE06, even with the Fermi level at the conduction edge.", "The film doesn't go back once this defect is undone, so its changes include a lasting rearrangement."], "atoms": [{"line": "O 1s of atom 142", "is": "a hydroxyl's O", "neighbours_(and_how_many_O_each_metal_has)": "Ga at 1.93 Å (4 O), Zn at 2.18 Å (3 O), Ga at 2.23 Å (5 O); H at 1.008 Å", "from_the_defect_Å": 1.01, "in_the_perfect_film": "Ga at 1.85 Å (4 O), Ga at 1.87 Å (4 O), Zn at 1.89 Å (4 O)", "moved_from_there_Å": 0.22, "initial-state_shift_in_r²SCAN_eV": 1.24, "of_which_the_change_from_the_perfect_film_eV": 1.18, "shift_with_the_hole_eV": {"r²SCAN": 1.44, "LAK": 1.54, "HSE06": 1.46}}, {"line": "Ga 2p of atom 21", "is": "a metal with a share of the trapped electrons", "neighbours": "O at 1.85, 1.91 and 1.97 Å; nearest metal Zn at 2.51 Å", "from_the_defect_Å": 4.21, "in_the_perfect_film": "O at 1.81, 1.82, 1.85 and 1.90 Å; nearest metal Ga at 2.96 Å", "moved_from_there_Å": 0.31, "s_electrons_gained_in_r²SCAN": 0.11, "initial-state_shift_in_r²SCAN_eV": 0.19, "of_which_the_change_from_the_perfect_film_eV": 0.2, "shift_with_the_hole_eV": {"r²SCAN": -0.22, "LAK": -0.19, "HSE06": -0.23}}, {"line": "Zn 2p of atom 70", "is": "a metal with a share of the trapped electrons", "neighbours": "O at 2.00, 2.08 and 2.18 Å; nearest metal Ga at 2.51 Å", "from_the_defect_Å": 2.6, "in_the_perfect_film": "O at 1.89, 1.96, 2.00 and 2.08 Å; nearest metal Ga at 2.83 Å", "moved_from_there_Å": 0.66, "s_electrons_gained_in_r²SCAN": 0.07, "initial-state_shift_in_r²SCAN_eV": 1.3, "of_which_the_change_from_the_perfect_film_eV": 0.9, "shift_with_the_hole_eV": {"r²SCAN": 0.76, "LAK": 0.77, "HSE06": 0.74}}], "other_atoms_within_4_Å": {"columns": "the atom (and its neighbours), its distance from the defect in Å, its initial-state shift in r²SCAN, and the change in that from the perfect film, in eV", "rows": ["O 119 (Ga2Zn) 1.67 0.01 0.44", "Ga 6 (4 O) 2.39 0.45 0.37", "Ga 37 (5 O, was 4 O) 2.59 0.55 0.34", "O 156 (Ga2Zn) 2.68 0.30 0.05", "Ga 40 (5 O) 2.71 0.17 0.29", "O 75 (Ga3) 2.89 0.20 0.14", "Zn 66 (5 O, was 4 O) 2.95 -0.01 0.12", "O 133 (Ga3) 2.99 0.65 -0.16", "Ga 56 (5 O) 3.24 0.32 0.24", "O 131 (Ga3) 3.26 -0.17 0.11", "O 158 (Ga2Zn) 3.34 0.22 0.19", "O 160 (Ga2Zn2) 3.36 0.06 0.15", "O 165 (Ga2Zn2) 3.41 0.20 0.00", "O 116 (Ga2Zn2) 3.67 0.72 0.32", "Ga 50 (5 O) 3.72 0.16 0.11", "O 154 (Ga2Zn) 3.76 -0.17 -0.01", "O 155 (Ga3) 3.77 0.20 0.14", "O 72 (Ga3) 3.92 0.39 -0.06", "Ga 25 (5 O) 3.93 0.56 0.17", "O 167 (Ga3) 3.93 -0.01 0.06", "Ga 0 (4 O) 3.96 0.16 0.17"]}, "initial-state_shifts_in_r²SCAN_of_the_cell's_101_O_other_than_a_hydroxyl's": {"mean_change_from_the_perfect_film_of_the_13_within_4_Å_eV": 0.11, "greatest_eV": {"here": 0.93, "at_the_same_sites_in_the_perfect_film": 0.89}, "number_over_+0.8_eV": {"here": 2, "at_the_same_sites_in_the_perfect_film": 2}}, "rough_addition_to_the_shifts_beside_the_defect_if_it_were_alone,_with_no_background_or_free_carriers,_as_a_point_charge_in_the_film's_calculated_static_permittivity_eV": -0.24, "mean_seconds_for_one_hole_on_16_vCPUs,_with_the_last_two_starting_from_r²SCAN's_orbitals": {"the start in PBEsol": 245, "r²SCAN": 298, "LAK": 283, "HSE06": 2679}, "run_times": ["r²SCAN ground state, with core levels and field gradients, in VASP, 2 runs (174 to 175 atoms): 444 to 838 s each on 16 vCPUs (Intel Xeon).", "single points with a core hole in r²SCAN, then LAK, then HSE06, in VASP, 3 runs (175 atoms): 2,958 to 3,796 s each on 16 vCPUs (AMD EPYC).", "LAK ground state, with core levels and field gradients, in VASP (175 atoms): 592 s on 16 vCPUs (Intel Xeon).", "HSE06 ground state, with core levels and field gradients, in VASP (175 atoms): 4,046 s on 16 vCPUs (AMD EPYC)."]}